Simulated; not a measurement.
{"title": "On FeF₃(01-12) at its fivefold site, one Fe atom takes 3 hfac in exchange for the surface's halide", "sort": "ligand exchange", "process": "A model of a step in thermal atomic layer etching. Materials and reagents are varied systematically, so this pair needn't be a known or workable etch.", "surface": "FeF₃(01-12) at its fivefold site. The reacting atom is one of the top Fe atoms, chosen for its low coordination. It starts with 5 F as neighbours, of which no F is terminal.", "notation": "Each energy is that of its equation's right side less the left, so it's negative where energy is released. What isn't in square brackets is a gas. hfac is hexafluoroacetylacetonate.", "series": [{"series": "On fluorides and fluorinated surfaces, a metal atom takes 3 hfac in exchange for the surface's halide", "what_changes": "the surface", "here": "FeF₃(01-12) at its fivefold site"}, {"series": "On the fivefold site of the (01-12) face of a trifluoride of corner-sharing octahedra, a metal atom takes 3 hfac in exchange for the surface's halide", "what_changes": "the compound", "here": "FeF₃"}, {"series": "On FeF₃(01-12) at its fivefold site, one Fe atom takes 3 of an anionic ligand in exchange for the surface's halide", "what_changes": "the ligand", "here": "hfac"}, {"series": "On FeF₃(01-12) at its fivefold site, one Fe atom takes one hfac after another", "what_changes": "their number", "here": 3}, {"series": "On fluorides and fluorinated surfaces, a metal atom takes as many hfac as its valence", "what_changes": "the surface", "here": "FeF₃(01-12) at its fivefold site"}], "method": {"slab": "The slab was cut from the crystal, at r²SCAN+rVV10's lattice, as a stoichiometric and nonpolar one whose ending the learned potential PET-MAD chose. Both its sides were relaxed in r²SCAN+rVV10 before its lowest atoms were held. Its ions start in high spin, in an antiferromagnetic order. The searches for lower electronic states keep that order, and no Hubbard U is used. For this record DFT relaxed all but the 35 held atoms of the slab's 120 (Fe₃₀F₉₀), in a periodic cell of 11.30 by 11.76 Å at 87° (1.33 nm²) that is 30 Å high.", "dft": "Plane-wave PAW DFT in our DFT code, with a cutoff of 570 eV (around which the plane waves fade out), the Γ point alone, Gaussian smearing of 0.02 eV and a dipole correction. Each gas is one molecule in a box, at the same cutoff. Structures were converged on r²SCAN+rVV10's own forces, to 0.03 eV/Å unless a doubt says otherwise, by our optimiser, in which a learned potential only chooses the next point. Each energy is then a single point with a search for lower electronic states, magnetic ones included. The values in HSE06-D3(BJ), rev-vdW-DF2, RPBE and ωB97M-V are such single points on r²SCAN+rVV10's structures, and not those methods' own minima or saddles. RPBE has no dispersion term, so can put a state that dispersion binds, as it does a large adsorbed molecule, far too high.", "search": "Each changed surface was searched with the potential PET-MAD-S 1.6, learned from r²SCAN without spin, with D3(BJ) added, in 480 to 528 relaxations from random starts, short hot dynamics, ligands placed anew and hops of anions. That potential was shown Ga in place of Fe. The lowest forms were then annealed and ranked again by a second learned potential, for further starts. Only forms in which every ligand is whole and bonded to the reacting atom, and no other metal atom has moved by over 1.6 Å, were counted. Those counts include a deeper search, from new starts and with more moves of anions, for the surface with 2 hfac on its Fe atom and 2 F fewer, the surface with 3 hfac on its Fe atom and 3 F fewer and the surface without its Fe atom and 3 F. For the surface without its Fe atom and 3 F, with its other metal atoms free to change sites, DFT also relaxed a form that was found from another start. The vacancy was also searched without the limit on moves. More starts were then made from these states' forms and their relatives' (with other ligands, or more or fewer, on this slab or a like one), and most were first relaxed and ranked with a second learned potential. Such a start led DFT to the given form of [the surface with 2 hfac on its Fe atom and 2 F fewer] and [the surface with 3 hfac on its Fe atom and 3 F fewer]. This record's counts and times leave out that ranking, and the starts that weren't kept. Molecules' shapes and spins were searched with the learned potential OrbMol-v2. DFT relaxed the lowest one or few of each, and its own lowest is given. A lower form may exist.", "crystal": "The bulk crystal is FeF₃ in the space group R-3c, relaxed in r²SCAN+rVV10, with a 5×5×5 mesh of k-points. It starts as an antiferromagnet, and its largest moment in μB ends at 4.3 in HSE06-D3(BJ), 4.0 in RPBE, 4.0 in rev-vdW-DF2, 4.2 in r²SCAN+rVV10 and 4.3 in ωB97M-V."}, "known_errors": ["This sort missed our check against the temperatures at which chlorosilanes and TiCl₄ begin to etch fluoride powders, which tests only an order. Over 17 cases, the energy of an atom's whole removal from one flat face in r²SCAN+rVV10 put 28 of 38 like pairs (74%) in the measured order, where the mark was 75% and chance gives 50%. Those cases rest on seven slabs, and no other ligand or sort of surface was tested.", "A search with twice the effort and another seed led DFT to a form of one of the changed surfaces over 0.1 eV lower in 11 of 46 repeated cases (by up to 1.33 eV). Those repeats were made without any deeper search. On halides, slabs with 1.5 to 2.1 times the atoms changed 12 cases' energies by 0.076 eV on average (2.1% of their mean size), and by at most 0.22. VASP, on the same structures and where it found the same total moments, changed 26 cases' energies by 0.035 eV on average (1.3% of their mean size), and by at most 0.18. A finer k-mesh changed 24 cases' energies by 0.007 eV on average (0.2% of their mean size), and by at most 0.08.", "With two or more ligands on the atom, one search alone can miss a far lower form. ", "Molecules and crystals passed our check of the changes between like cases, against measured or tabulated enthalpies, which include the vibrations that these energies lack. r²SCAN+rVV10's mean errors, with their shares of the enthalpies' mean size, were 0.17 eV (5%) for 19 sublimations of halides, 0.10 eV (9%) for 13 gaseous dimers and adducts, 0.31 eV (33%) for 9 gas reactions that each exchange two to four F for Cl (half of it from InF₃ alone) and 0.33 eV (35%) for 4 reactions that form gaseous acetylacetonates. In the first two groups its values mostly lie above the enthalpies. On r²SCAN+rVV10's structures the four shares were 4, 8, 50 and 52% in HSE06-D3(BJ); 11, 10, 39 and 46% in rev-vdW-DF2; 43, 42, 41 and 53% in RPBE; 4, 5, 35 and 24% in ωB97M-V.", "Energies are electronic ones, extrapolated to no smearing, with no zero-point, thermal or entropy terms and no spin–orbit coupling. They hold for this slab and coverage, and the slab's size wasn't varied for this case.", "These are differences between minima. No barrier was calculated, nor any decomposition of the ligands, and each gas is the one written molecule, though some would condense or form larger ones."], "doubts": ["Some of these results are doubtful; see the notes after them."], "values": [{"quantity": "energy to take up the last ligand from its acid", "definition": "[the surface with 2 hfac on its Fe atom and 2 F fewer] + Hhfac → [the surface with 3 hfac on its Fe atom and 3 F fewer] + HF", "eV": {"r²SCAN+rVV10": 0.82, "rev-vdW-DF2": 0.8, "ωB97M-V": 0.87}}, {"quantity": "energy for the atom to leave with its ligands", "definition": "[the surface with 3 hfac on its Fe atom and 3 F fewer] → [the surface without its Fe atom and 3 F] + Fe(hfac)₃", "eV": {"r²SCAN+rVV10": 2.91, "rev-vdW-DF2": 1.72, "ωB97M-V": 2.79}}, {"quantity": "energy for the atom to leave as its plain halide", "definition": "[the starting surface] → [the surface without its Fe atom and 3 F] + FeF₃", "eV": {"r²SCAN+rVV10": 4.95, "HSE06-D3(BJ)": 4.42, "rev-vdW-DF2": 3.95, "RPBE": 2.6, "ωB97M-V": 4.93}, "agreement": "The 4 methods with dispersion agree on the sign, and span 1.00 eV, or 20% of r²SCAN+rVV10's value. RPBE, without dispersion, has the same sign as r²SCAN+rVV10."}, {"quantity": "energy of the whole removal from this site", "definition": "[the starting surface] + 3 Hhfac → [the surface without its Fe atom and 3 F] + Fe(hfac)₃ + 3 HF", "eV": {"r²SCAN+rVV10": 3.26, "HSE06-D3(BJ)": 2.92, "rev-vdW-DF2": 2.65, "RPBE": 2.11, "ωB97M-V": 3.23}, "agreement": "The 4 methods with dispersion agree on the sign, and span 0.61 eV, or 19% of r²SCAN+rVV10's value. RPBE, without dispersion, has the same sign as r²SCAN+rVV10."}, {"quantity": "energy of the vacancy's healing", "definition": "[the surface without its Fe atom and 3 F] → [the surface without its Fe atom and 3 F, with its other metal atoms free to change sites]", "eV": {"r²SCAN+rVV10": -0.5, "HSE06-D3(BJ)": -0.43, "rev-vdW-DF2": -0.14, "RPBE": -0.06, "ωB97M-V": -0.69}, "agreement": "The 4 methods with dispersion agree on the sign, and span 0.55 eV, or 110% of r²SCAN+rVV10's value. RPBE, without dispersion, has the same sign as r²SCAN+rVV10."}, {"quantity": "energy of the whole removal from the bulk crystal", "definition": "[one Fe atom's share of the bulk crystal] + 3 Hhfac → Fe(hfac)₃ + 3 HF", "eV": {"r²SCAN+rVV10": 1.32, "HSE06-D3(BJ)": 1.14, "rev-vdW-DF2": 1.01, "RPBE": 0.81, "ωB97M-V": 1.28}, "agreement": "The 4 methods with dispersion agree on the sign, and span 0.31 eV, or 23% of r²SCAN+rVV10's value. RPBE, without dispersion, has the same sign as r²SCAN+rVV10."}], "notes": ["In the search for the surface with 2 hfac on its Fe atom and 2 F fewer, the learned potential met a form 1.42 eV below the given one, in which a ligand was no longer bonded to the reacting atom, and which DFT didn't calculate. That form was passed over, so the state may be metastable.", "For Fe(hfac)₃, a form whose total moment is 4 μB smaller lies only 0.07 eV higher in r²SCAN+rVV10. The other methods didn't calculate it.", "The energies of leaving and removal are to the vacancy at the atom's own site. Adding the energy of healing gives them once its neighbours have moved.", "HSE06-D3(BJ)'s values are less sure, since the program warned of the starting surface, the surface with 2 hfac on its Fe atom and 2 F fewer, the surface with 3 hfac on its Fe atom and 3 F fewer, the surface without its Fe atom and 3 F, Fe(hfac)₃ and the surface without its Fe atom and 3 F, with its other metal atoms free to change sites (dispersion reference change).", "D3's coefficients for Fe switch near these structures, by a step of about 0.12 eV for each such atom, so HSE06-D3(BJ)'s values, and any that build on them, are less sure."], "states": {"about": "All of these are r²SCAN+rVV10's, unless a key names another method. An atom's number is its place in the cell, and a bonded neighbour is any atom within about 1.3 times the sum of the covalent radii. Atoms' moments are Hirshfeld's. A slab's gap and edges are those of the whole thin slab at its k-points, surface states and underside included, so they aren't the material's own. Where a molecule has no bound empty level, its LUMO is a state of its box. The dipole is the whole cell's, and is positive where its positive end is on top. Numbers differ from state to state. Positions are those of the reacting atom, its ligands and their bonded neighbours, or of the atoms around a vacancy, with the vacuum along +z.", "each": [{"state": "the starting surface", "formula": "Fe₃₀F₉₀", "bonded_neighbours_Å": {"Fe23": "F95 1.85, F96 1.88, F100 1.89, F94 1.89, F97 1.89"}, "bonds_that_tie_it_to_the_surface_Å": {"Fe23": [1.85, 1.88, 1.89, 1.89, 1.89]}, "bader_charges_e": {"Fe23": 2.07}, "moments_muB": {"cell": 0.0, "Fe23": -4.18, "sizes on the other Fe": "4.14 to 4.19"}, "gap_eV": {"r²SCAN+rVV10": 2.09, "HSE06-D3(BJ)": 4.4}, "band_edges_from_the_vacuum_eV": {"r²SCAN+rVV10": {"highest_filled": -9.23, "lowest_empty": -7.14}, "HSE06-D3(BJ)": {"highest_filled": -10.86, "lowest_empty": -6.45}}, "dipole_e_Å": 0.0, "positions_Å": "Fe23 5.42 10.26 14.96; F94 7.09 11.12 14.83; F95 4.79 10.45 13.23; F96 3.95 9.32 15.68; F97 6.34 8.61 14.84; F100 4.75 11.85 15.72"}, {"state": "the surface with 2 hfac on its Fe atom and 2 F fewer", "formula": "Fe₃₀C₁₀H₂O₄F₁₀₀", "other_starts_relaxed_by_dft_lie_higher_by_eV": [0.87, 0.95, 1.09, 1.15, 1.17], "bonds_that_tie_it_to_the_surface_Å": {"Fe23": [1.9, 1.92, 1.93]}, "ligands'_bonds_to_metal_atoms_Å": ["hfac: O133–Fe23 2.28, O133–Fe29 2.04, O145–Fe30 1.96"], "rise_from_its_starting_place_Å": 0.31, "bader_charges_e": {"Fe23": 2.06, "O119": -1.22, "O131": -1.18, "O133": -1.23, "O145": -1.2, "sum over the ligands": -1.15}, "moments_muB": {"cell": 0.0, "Fe23": -4.15, "sizes on the other Fe": "4.13 to 4.20"}, "gap_eV": {"r²SCAN+rVV10": 1.62, "HSE06-D3(BJ)": 2.74}, "dipole_e_Å": 0.76}, {"state": "the surface with 3 hfac on its Fe atom and 3 F fewer", "formula": "Fe₃₀C₁₅H₃O₆F₁₀₅", "other_starts_relaxed_by_dft_lie_higher_by_eV": [0.14, 0.27, 0.43, 0.47], "bonded_neighbours_Å": {"Fe23": "O144 1.92, O146 2.00, O118 2.06, F94 1.93, F100 1.99, F97 2.00"}, "bonds_that_tie_it_to_the_surface_Å": {"Fe23": [1.93, 1.99, 2.0]}, "ligands'_bonds_to_metal_atoms_Å": ["hfac: O118–Fe23 2.06, O130–Fe27 1.92", "hfac: O132–Fe28 1.92, O144–Fe23 1.92", "hfac: O146–Fe23 2.00, O158–Fe13 1.96"], "rise_from_its_starting_place_Å": 1.68, "bader_charges_e": {"Fe23": 2.05, "O118": -1.2, "O130": -1.2, "O132": -1.19, "O144": -1.19, "O146": -1.19, "O158": -1.19, "sum over the ligands": -1.83}, "moments_muB": {"cell": 0.0, "Fe23": -4.15, "sizes on the other Fe": "4.14 to 4.19"}, "gap_eV": {"r²SCAN+rVV10": 1.33, "HSE06-D3(BJ)": 2.56}, "band_edges_from_the_vacuum_eV": {"r²SCAN+rVV10": {"highest_filled": -7.12, "lowest_empty": -5.79}, "HSE06-D3(BJ)": {"highest_filled": -7.84, "lowest_empty": -5.28}}, "dipole_e_Å": 1.37, "positions_Å": "Fe13 9.02 11.51 15.33; Fe23 6.01 10.39 16.64; Fe27 4.65 13.51 15.34; Fe28 6.46 6.90 15.47; F94 7.15 11.25 15.33; F97 6.08 8.80 15.43; F100 4.73 11.63 15.75; O118 5.98 11.95 18.00; C119 5.59 12.39 19.10; C120 6.26 11.77 20.35; F121 5.60 12.02 21.48; F122 7.50 12.27 20.48; F123 6.36 10.44 20.22; C124 4.68 13.42 19.35; C125 3.97 14.09 18.36; C126 2.94 15.16 18.77; F127 3.25 16.35 18.23; F128 1.73 14.81 18.32; F129 2.86 15.32 20.10; O130 4.03 13.92 17.12; H131 4.49 13.70 20.37; O132 6.08 6.96 17.36; C133 5.32 6.61 18.30; C134 5.61 5.20 18.85; F135 5.33 4.28 17.91; F136 4.89 4.91 19.94; F137 6.90 5.09 19.16; C138 4.33 7.38 18.88; C139 4.15 8.75 18.59; C140 3.13 9.49 19.49; F141 1.94 8.89 19.50; F142 3.59 9.48 20.76; F143 2.98 10.76 19.12; O144 4.78 9.44 17.78; H145 3.73 6.95 19.67; O146 7.52 9.58 17.68; C147 8.46 9.50 18.49; C148 8.53 8.15 19.25; F149 8.83 7.17 18.41; F150 9.44 8.16 20.23; F151 7.34 7.88 19.81; C152 9.44 10.44 18.81; C153 9.54 11.67 18.19; C154 10.60 12.65 18.72; F155 10.65 12.64 20.06; F156 11.82 12.28 18.27; F157 10.36 13.89 18.31; O158 8.86 12.07 17.20; H159 10.14 10.21 19.60"}, {"state": "Hhfac", "formula": "C₅H₂O₂F₆", "bonded_neighbours_Å": {"H1": "O14 1.01"}, "bader_charges_e": {"H1": 0.65, "O14": -1.16}}, {"state": "HF", "formula": "HF", "bonded_neighbours_Å": {"H1": "F2 0.92"}, "bader_charges_e": {"H1": 0.72, "F2": -0.72}}, {"state": "the surface without its Fe atom and 3 F", "formula": "Fe₂₉F₈₇", "other_starts_relaxed_by_dft_lie_higher_by_eV": [0.0, 0.13, 0.16, 0.16], "bonded_neighbours_Å": {"F93": "Fe22 1.80", "F97": "Fe26 1.75", "F92": "Fe13 1.75", "Fe26": "F97 1.75, F104 1.88, F95 1.89, F103 1.94, F96 1.98", "Fe27": "F110 1.76, F100 1.96, F75 1.97, F60 2.00, F111 2.03, F71 2.11", "F94": "Fe28 1.75", "Fe13": "F92 1.75, F109 1.89, F67 1.93, F69 1.94, F77 1.96"}, "moments_muB": {"cell": 5.0, "sizes on the other Fe": "4.14 to 4.19"}, "gap_eV": {"r²SCAN+rVV10": 1.49, "HSE06-D3(BJ)": 3.69}, "dipole_e_Å": 0.44, "positions_Å": "Fe13 -2.15 11.47 15.41; Fe26 4.67 13.78 15.15; Fe27 6.14 6.64 15.28; Fe28 1.92 9.15 15.30; F92 -3.23 11.82 16.74; F93 4.73 10.49 13.12; F94 2.22 9.64 16.95; F97 4.28 12.87 16.60"}, {"state": "Fe(hfac)₃", "formula": "FeC₁₅H₃O₆F₁₈", "other_starts_relaxed_by_dft_lie_higher_by_eV": [0.0, 0.07], "bonded_neighbours_Å": {"Fe1": "O28 1.99, O16 1.99, O30 2.00, O2 2.00, O42 2.02, O14 2.02"}, "bader_charges_e": {"Fe1": 1.94, "O2": -1.18, "O14": -1.18, "O16": -1.18, "O28": -1.18, "O30": -1.18, "O42": -1.18}, "moments_muB": {"molecule": 5.0, "Fe1": 4.1, "O2": 0.12, "O16": 0.12, "O30": 0.12}, "homo_lumo_gap_eV": {"r²SCAN+rVV10": 1.64, "HSE06-D3(BJ)": 3.11}, "positions_Å": "Fe1 10.05 10.87 11.20; O2 10.49 10.89 9.25; C3 10.25 9.99 8.41; C4 11.01 10.16 7.09; F5 10.66 11.32 6.51; F6 12.33 10.18 7.32; F7 10.76 9.17 6.22; C8 9.38 8.91 8.57; C9 8.61 8.79 9.72; C10 7.63 7.61 9.85; F11 7.61 6.84 8.76; F12 8.01 6.85 10.89; F13 6.39 8.05 10.09; O14 8.60 9.56 10.72; H15 9.28 8.19 7.77; O16 8.81 12.42 11.11; C17 9.06 13.65 11.23; C18 7.83 14.55 11.07; F19 7.28 14.36 9.86; F20 6.92 14.24 12.00; F21 8.12 15.85 11.19; C22 10.31 14.23 11.47; C23 11.44 13.43 11.62; C24 12.80 14.10 11.90; F25 12.71 15.43 11.97; F26 13.30 13.65 13.05; F27 13.66 13.79 10.92; O28 11.50 12.18 11.56; H29 10.39 15.30 11.54; O30 9.58 10.57 13.12; C31 9.68 9.49 13.76; C32 8.93 9.50 15.10; F33 9.43 10.46 15.89; F34 9.04 8.33 15.75; F35 7.64 9.75 14.90; C36 10.39 8.35 13.38; C37 11.16 8.35 12.22; C38 11.96 7.10 11.84; F39 11.87 6.13 12.76; F40 13.25 7.40 11.67; F41 11.49 6.61 10.68; O42 11.29 9.30 11.39; H43 10.39 7.48 14.01"}, {"state": "FeF₃", "formula": "FeF₃", "other_starts_relaxed_by_dft_lie_higher_by_eV": [0.0], "bonded_neighbours_Å": {"Fe1": "F3 1.75, F4 1.75, F2 1.75"}, "bader_charges_e": {"Fe1": 1.92, "F4": -0.64}, "moments_muB": {"molecule": 5.0, "Fe1": 4.18, "F2": 0.27, "F3": 0.27, "F4": 0.27}}, {"state": "the surface without its Fe atom and 3 F, with its other metal atoms free to change sites", "formula": "Fe₂₉F₈₇", "other_starts_relaxed_by_dft_lie_higher_by_eV": [0.14, 0.26, 0.28, 0.29, 0.33, 0.39], "bonded_neighbours_Å": {"F93": "Fe28 1.97, Fe22 1.99", "Fe28": "F111 1.76, F85 1.95, F93 1.97, F94 2.02, F101 2.07, F108 2.11", "F94": "Fe27 1.92, Fe28 2.02", "F97": "Fe26 1.85, Fe29 2.14", "Fe26": "F104 1.85, F97 1.85, F96 1.92, F103 1.92, F95 1.93", "Fe13": "F92 1.76, F66 1.95, F69 1.98, F67 2.00, F77 2.06, F68 2.13", "F92": "Fe13 1.76"}, "moments_muB": {"cell": 5.0, "sizes on the other Fe": "4.14 to 4.22"}, "gap_eV": {"r²SCAN+rVV10": 1.76, "HSE06-D3(BJ)": 3.96}, "dipole_e_Å": 0.37}]}, "notes_on_the_results": {"doubts": ["In the surface with 3 hfac on its Fe atom and 3 F fewer the ligands come within 2.7 Å of their periodic images, so its energy is that of a crowded layer."]}, "run_times": ["r²SCAN+rVV10 relaxation in our DFT code, with the learned potential PET-MAD choosing the steps, 24 runs (116 to 159 atoms): 211 to 1,579 s each on 16 vCPUs (AMD EPYC, AMD EPYC 9755, Intel Xeon).", "r²SCAN+rVV10 single point in our DFT code, with a search for lower electronic states, 24 runs (116 to 159 atoms): 109 to 702 s each on 16 vCPUs (AMD EPYC, AMD EPYC 9755, Intel Xeon).", "search for low forms with the learned potential PET-MAD and D3(BJ), 9 runs (116 to 159 atoms): 1,897 to 4,932 s each on 16 vCPUs (AMD EPYC, Intel Xeon).", "search for low forms with the learned potential PET-MAD and D3(BJ) (120 atoms): 2,115 s on 32 vCPUs (AMD EPYC).", "rev-vdW-DF2 single point in our DFT code, with a search for lower electronic states, 5 runs (116 to 159 atoms): 68 to 301 s each on 16 vCPUs (AMD EPYC, AMD EPYC 9755, Intel Xeon).", "RPBE single point in our DFT code, with a search for lower electronic states, 5 runs (116 to 159 atoms): 71 to 282 s each on 16 vCPUs (AMD EPYC, AMD EPYC 9755, Intel Xeon).", "HSE06-D3(BJ) single point in our DFT code, with a search for lower electronic states, 2 runs (116 to 120 atoms): 20 to 29 s each on one H200.", "ωB97M-V single point in our DFT code, with a search for lower electronic states, 2 runs (116 to 120 atoms): 37 to 46 s each on one H200.", "anneals by molecular dynamics, and relaxations with a learned potential, and not DFT, 4 runs (116 to 159 atoms): 76 to 143 s each on one shared H100.", "HSE06-D3(BJ) single point in our DFT code, with a search for lower electronic states, 3 runs (116 to 159 atoms): 18 to 34 s each on one H100.", "ωB97M-V single point in our DFT code, with a search for lower electronic states, 3 runs (116 to 159 atoms): 36 to 60 s each on one H100.", "search for a molecule's low forms with the learned potential OrbMol-v2, 4 runs (2 to 43 atoms): 16 to 1,249 s each on 8 vCPUs (AMD EPYC).", "r²SCAN+rVV10 relaxation of a molecule in our DFT code, with the learned potential OrbMol-v2 choosing the steps, 7 runs (2 to 43 atoms): 12 to 2,833 s each on 16 vCPUs (AMD EPYC, Intel Xeon).", "r²SCAN+rVV10 single point of a molecule in our DFT code, with a search for lower electronic states, 4 runs (15 to 43 atoms): 29 to 823 s each on 16 vCPUs (AMD EPYC, AMD EPYC 9755, Intel Xeon).", "rev-vdW-DF2 single point of a molecule in our DFT code, with a search for lower electronic states, 2 runs (15 to 43 atoms): 20 to 231 s each on 16 vCPUs (AMD EPYC, Intel Xeon 6975P-C).", "RPBE single point of a molecule in our DFT code, with a search for lower electronic states, 2 runs (15 to 43 atoms): 13 to 181 s each on 16 vCPUs (AMD EPYC, AMD EPYC 9755).", "HSE06-D3(BJ) single point of a molecule in our DFT code, with a search for lower electronic states, 2 runs (4 to 15 atoms): 14 to 19 s each on one H200.", "ωB97M-V single point of a molecule in our DFT code, with a search for lower electronic states, 2 runs (4 to 15 atoms): 18 to 22 s each on one H200.", "r²SCAN+rVV10 single point of a molecule in our DFT code, with a search for lower electronic states, 3 runs (2 to 4 atoms): 32 to 60 s each on 8 vCPUs (AMD EPYC).", "rev-vdW-DF2 single point of a molecule in our DFT code, with a search for lower electronic states, 2 runs (2 to 4 atoms): 18 to 31 s each on 8 vCPUs (AMD EPYC).", "RPBE single point of a molecule in our DFT code, with a search for lower electronic states, 2 runs (2 to 4 atoms): 9 to 19 s each on 8 vCPUs (AMD EPYC).", "HSE06-D3(BJ) single point of a molecule in our DFT code, with a search for lower electronic states (2 atoms): 19 s on 8 vCPUs (AMD EPYC).", "ωB97M-V single point of a molecule in our DFT code, with a search for lower electronic states (2 atoms): 66 s on 8 vCPUs (AMD EPYC).", "HSE06-D3(BJ) single point of a molecule in our DFT code, with a search for lower electronic states (43 atoms): 19 s on one H100.", "ωB97M-V single point of a molecule in our DFT code, with a search for lower electronic states (43 atoms): 42 s on one H100.", "r²SCAN+rVV10 single point of the bulk crystal in our DFT code, with a search for lower electronic states (8 atoms): 15 s on 16 vCPUs (AMD EPYC).", "rev-vdW-DF2 single point of the bulk crystal in our DFT code, with a search for lower electronic states (8 atoms): 7 s on 16 vCPUs (AMD EPYC).", "RPBE single point of the bulk crystal in our DFT code, with a search for lower electronic states (8 atoms): 6 s on 16 vCPUs (AMD EPYC).", "HSE06-D3(BJ) single point of the bulk crystal in our DFT code, with a search for lower electronic states (8 atoms): 17 s on one H200.", "ωB97M-V single point of the bulk crystal in our DFT code, with a search for lower electronic states (8 atoms): 22 s on one H200."]}